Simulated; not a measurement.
{"formula": "RbK2PuI6", "space_group": "R3", "property": "orbital make-up of the electronic states", "method": {"name": "r²SCAN+U (U = 1 eV on Pu), with Löwdin's projections of the states", "program": "dft", "known_error": "We haven't tested it with a U on an f shell, and without a U another choice of orbitals often changes a share by 10 to 60% of itself, and typically moves a centre by 0.1 eV, or by 0.3 for an early metal's d and 0.7 for a metal's p."}, "notes": ["The DFT code projects the states on free atoms' orbitals, made orthogonal by Löwdin's method, and our own script averages over energy, so counts and shares are approximate.", "A shell's centre is the mean energy of the middle 80% of its filled states, over all its element's atoms, and its marks are the means around their 10% and 90% points. Its count includes its share of the bonds, so a formally empty shell has one too.", "Energies are from the valence-band top, and states are counted down to −12 eV, or −17 for Rb 4p, K 3p, Pu 6d and I 5p. A shell may have gaps between its marks, so its centre is a mean and needn't be a level. Weight in a distant band can pull a mark far out, and the centre too.", "The U lowers the filled states of the shell that it acts on and raises the empty ones, so these figures depend on its size.", "In reality the 5f states of Pu are much changed by spin–orbit coupling and by correlation, which are left out, so their figures are only a rough guide.", "The shares of the highest filled and the lowest empty state are means over any states that are degenerate with them. Those within 0.3 eV can differ, since a flatter band nearby can outweigh that state.", "The rest of the states lies in shells that aren't named, such as most elements' outer s, or in no orbital, as between the atoms. Most metals' empty p shells aren't projected on, so their neighbours' counts and shares take in part of that weight.", "The d shell of Pu is wide enough to take in part of the neighbours' states, so its weight in the filled states can be too high.", "These states are calculated without spin–orbit coupling, which would split I 5p and Rb 4p.", "The remaining notes are on the crystal's structure and ground state.", "With spin–orbit coupling a gap in r²SCAN+U is usually too narrow, so it needn't be nearer the real one than the gap without.", "r²SCAN+U can choose the wrong magnetic order, or give one to a crystal that really has none."], "caution": "The crystal's structure or ground state is in some doubt; see the notes after the results.", "structure": {"cell": {"a": 8.735, "c": 22.991}, "sites": [["Rb", "3a", 0, 0, 0], ["K", "3a", 0, 0, 0.1972], ["K", "3a", 0, 0, 0.7106], ["Pu", "3a", 0, 0, 0.5109], ["I", "9b", 0.0517, 0.3524, 0.1028], ["I", "9b", 0.0537, 0.6698, 0.2618]], "relaxed_in": "r²SCAN+U (U = 1 eV on Pu)", "starting_structure": "a calculated one from the Alexandria database"}, "values": {"filled_shells": {"Rb 4p": {"electrons_per_atom": 6.0, "centre_eV": -10.01, "lower_mark_eV": -10.2, "upper_mark_eV": -10.0}, "K 3p": {"electrons_per_atom": 6.0, "centre_eV": -12.85, "lower_mark_eV": -12.9, "upper_mark_eV": -12.8}, "Pu 6d": {"electrons_per_atom": 2.0, "centre_eV": null, "lower_mark_eV": null, "upper_mark_eV": -1.3}, "Pu 5f": {"electrons_per_atom": 5.3, "centre_eV": -0.66, "lower_mark_eV": -1.6, "upper_mark_eV": -0.1}, "I 5p": {"electrons_per_atom": 5.5, "centre_eV": -1.09, "lower_mark_eV": -1.9, "upper_mark_eV": -0.4}}, "shares_within_0.3_eV_of_the_valence_band_top_percent": {"Pu 5f": 62, "I 5p": 37, "the rest": 1}, "shares_within_0.3_eV_of_the_conduction_band_bottom_percent": {"Pu 5f": 91, "I 5p": 7, "the rest": 1}, "shares_of_the_highest_filled_state_percent": {"I 5p": 69, "Pu 5f": 29, "the rest": 1}, "shares_of_the_lowest_empty_state_percent": {"Pu 5f": 92, "I 5p": 6, "the rest": 2}, "other_spins_edge_below_the_valence_band_top_eV": 0.42, "other_spins_edge_above_the_conduction_band_bottom_eV": 1.76, "top_and_bottom_have_opposite_spins": false}, "ground_state": {"method": "r²SCAN+U", "program": "dft", "energy_above_hull_meV_per_atom": 25, "magnetic_order": "ferromagnetic", "kind_of_order_is_decided_in_this_method": false}, "notes_on_the_results": {"notes": ["Part of Pu 6d lies far down, among the s bands, which pull its lower mark down to −11.2 eV, and can pull its centre too, which comes out at −3.07 eV, so neither is given as a value.", "The highest energy at which Rb 4p holds most of the states is −9.94 eV, and the next band begins 7.35 eV above that. The highest energy at which K 3p holds most of the states is −12.74 eV, and the next band begins 1.20 eV above that.", "The remaining notes are on the crystal's structure and ground state.", "The ground state's moments on plutonium are the spins alone, without the orbital moments that spin–orbit coupling brings. The real moments on plutonium, and their order, may be quite different, or they may vanish.", "The magnetic order is undecided, since the lowest states are too close to rank with confidence. The spins lie 8.7 Å or more apart and hardly couple, so they would be paramagnetic at all but the lowest temperatures.", "An order of the f orbitals shifts atoms by up to 0.02 Å, which is averaged out in the structure that is given.", "The electrons with a U may settle in several states, and this is the lowest that a search found in this cell."]}, "run_times": {"this_property": ["r²SCAN+U single point with density of states (10 atoms, 4×4×4 k-mesh, 8×8×8 k-mesh for the density of states, spin-polarised): 16 min on 16 vCPUs (Intel Xeon)."]}}